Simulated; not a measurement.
{"formula": "KNpSn2Cl8", "space_group": "P-1", "property": "magnetic ground state among collinear orders", "method": {"name": "r²SCAN+U (U = 1 eV on Np)", "program": "dft", "known_error": "Our tests don't give its error for the magnetic order of a compound of Np or Pu, and it can choose the wrong order, or give one to a crystal that really has none."}, "notes": ["The moments are spins alone, and a site's is that within a sphere whose radius is about 0.4 of its atom's shortest bond.", "The values with spin–orbit coupling rest on a further run, with no atom moved and the spins started along c. All the others leave it out. A small change in an actinide's spin doesn't show that the coupling matters little.", "The moments on neptunium are the spins alone, without the orbital moment, which opposes the spin and is usually as large or larger. The real moments on neptunium, and their order, may be quite different, or they may vanish.", "With spin–orbit coupling a gap in r²SCAN+U is usually too narrow, so it needn't be nearer the real one than the gap without."], "caution": "Some of these results are doubtful; see the notes after them.", "values": {"magnetic_order": "ferromagnetic", "kind_of_order_is_decided_in_this_method": false, "net_moment_μB_per_formula_unit": 4.0, "magnetisation_T": 0.12, "site_moments_μB": {"Np": 3.71}, "with_spin_orbit": {"sizes_of_spin_moments_μB": {"Np": 3.58}, "net_spin_moment_μB_per_formula_unit": 3.88}, "without_it_on_the_same_k_points": {"sizes_of_spin_moments_μB": {"Np": 3.71}, "net_spin_moment_μB_per_formula_unit": 4.0}, "list_of_orders": [{"order": "parallel spins", "energy_meV_per_magnetic_atom": 0}, {"order": "spins opposed in none of the Np–Np pairs at 6.22 Å, none at 6.81 Å and all at 9.16 Å", "energy_meV_per_magnetic_atom": 0.2}, {"order": "spins opposed in none of the Np–Np pairs at 6.22 Å, all at 6.81 Å and none at 9.16 Å", "energy_meV_per_magnetic_atom": 0.2}, {"order": "spins opposed in all of the Np–Np pairs at 6.22 Å, all at 6.81 Å and none at 9.16 Å", "energy_meV_per_magnetic_atom": 0.3}]}, "structure": {"cell": {"a": 6.222, "b": 6.814, "c": 9.164, "alpha": 86.71, "beta": 87.4, "gamma": 88.99}, "sites": [["K", "1a", 0, 0, 0], ["Np", "1b", 0, 0, 0.5], ["Sn", "2i", 0.5107, 0.4919, 0.2456], ["Cl", "2i", 0.2153, 0.8145, 0.2764], ["Cl", "2i", 0.2529, 0.3348, 0.4615], ["Cl", "2i", 0.2692, 0.8772, 0.7206], ["Cl", "2i", 0.2703, 0.3622, 0.0601]], "relaxed_in": "r²SCAN+U (U = 1 eV on Np)", "starting_structure": "a calculated one from the Alexandria database"}, "ground_state": {"method": "r²SCAN+U", "program": "dft", "energy_above_hull_meV_per_atom": 53}, "notes_on_the_results": {"notes": ["By their coarse meshes of k-points, the list's energies can be several meV off.", "The lowest orders that were compared lie within 1 meV per magnetic atom of each other, so in this method the crystal would order only below about 10 K, if at all, unless other pairs of spins couple more strongly.", "The magnetic order is undecided, since the lowest states are too close to rank with confidence. One of them has opposed spins and no net moment, and the values are for another.", "This is the lowest state found from eight collinear starts. The list's distances and energies, per Np, are from rougher runs with fewer k-points, on the structure relaxed from parallel spins. With the full k-points, and relaxed only where that promised a gain, the best other state lies within 0.1 meV per Np of it. In the rougher runs, an opposed order at +0.3 meV per Np has a gap in r²SCAN+U that is 0.09 eV wider than parallel spins'. The list leaves out further states, from +0.3 up.", "The electrons with a U may settle in several states, and this is the lowest that a search found in this cell."]}}